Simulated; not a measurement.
{"formula": "NaNdTiO4", "space_group": "P4/nmm", "property": "point defect", "of": {"defect": "Zr on Nd's site"}, "method": {"name": "r²SCAN supercell at one k-point, searched from several starting structures in PBEsol, relaxed in VASP, given its energies by single points in our DFT code, corrected for its size, and set against HSE06's band edges", "program": "VASP 6.6.1 for the supercells' structures, with our DFT code for their energies, our DFT code for the band edges and the permittivity, and pydefect 0.10.1 for the correction", "known_error": "Twenty donors' levels were 0.15 eV from measured ones on average, but the seven deeper than 0.1 eV were 0.4 off and the worst 1.4; formation energies were 0.5 eV off for Schottky and Frenkel pairs, nearly all in halides, and a like calculation of neutral oxygen vacancies was 0.8 eV off. All those tests but the oxygen vacancies' had VASP's energies for the supercells, and not our DFT code's. The cells weren't relaxed again in our DFT code, which would usually change the energies only slightly."}, "notes": ["Charges from +1 to −1 were calculated, in a supercell of 112 atoms whose images lie 10.5 Å apart. There, at one mean-value k-point, away from Γ, VASP relaxed eleven defect structures with PBEsol, and then, with r²SCAN, the best at each charge that the defect held. A relaxation stops, often at its first step in the second functional, once it is predicted to gain under 4 meV more in the first or 8 meV in the second, and that gain is counted. One that runs out of steps may have up to 50 meV left. The size correction (after Kumagai and Oba) uses a static permittivity of 11 to 29 by axis.", "Aligned by the mean electrostatic potential, HSE06's valence-band top lies 0.73 eV below r²SCAN's, and its conduction-band bottom 0.53 eV above r²SCAN's, whose gap is 3.03 eV with the supercell's settings. The 4f electrons of Nd are held in the core, so any band edge, level or trapping that they would bring is left out. Unless it is said below, a deep level stays put while those edges move, so its depth changes by that edge's shift.", "Only the nearest neighbours are listed, so longer bonds may be left out. In such a compound of Ti, HSE06's gap may be too wide as well as too narrow, and the levels' depths err with it. The edges' error also passes into the formation energies of charged states, and of those with a shallow or localised carrier.", "The remaining notes are on the crystal's structure and ground state.", "Nd is calculated as trivalent, with its 4f electrons held in the core, so their moment and levels are left out. Its PAW file is pslibrary's, regenerated with an added f projector that was set by agreement with VASP.", "The gap in r²SCAN is usually too narrow, but the 4f levels that are left out, above all Pr's and Tb's, can really lie inside a wide gap, and make the real one narrower still."], "caution": "Some of these results are doubtful; see the notes after them.", "structure": {"origin_choice": 2, "cell": {"a": 3.722, "c": 13.024}, "sites": [["Na", "2c", 0.25, 0.25, 0.0825], ["Nd", "2c", 0.25, 0.25, 0.3912], ["Ti", "2c", 0.25, 0.25, 0.773], ["O", "2c", 0.25, 0.25, 0.5704], ["O", "2c", 0.25, 0.25, 0.9071], ["O", "4f", 0.75, 0.25, 0.2645]], "relaxed_in": "r²SCAN", "starting_structure": "a calculated one from the Materials Project"}, "values": {"host_band_gap_eV": 4.28, "stable_charges": [1, 0], "further_charges_may_be_stable": true, "transition_levels": [{"charges": "+1/0", "above_valence_band_eV": null, "below_conduction_band_eV": null}], "formation_energy_with_fermi_level_at_valence_band_top_eV": {"+1": -2.97, "0": null}, "formation_energy_with_fermi_level_in_mid_gap_eV": -0.82, "growth_for_these_energies": {"favours_the_defect": "most", "chemical_potentials_from_elements_at_0_K_eV": {"Zr": -1.62, "Nd": -1.91}, "in_equilibrium_with": ["solid Nd₂TiO₅ from the Materials Project", "solid Na₆Ti₇O₁₄ (structure by analogy)", "solid Na₂ZrO₃ from the Materials Project", "solid Nd₂Ti₂O₇ from the Materials Project"]}, "unpaired_electrons_outside_4f_shells": {"+1": 0, "0": 1}}, "ground_state": {"method": "r²SCAN", "program": "our DFT code", "energy_above_hull_meV_per_atom": 0, "magnetic_order_without_4f_moments": "none"}, "notes_on_the_results": {"notes": ["The perfect crystal gains by a distortion that a defect or a carrier set off in another calculation, so it is probably unstable at 0 K, and these numbers are for the undistorted form.", "The formation energies and levels are from single points in our DFT code with r²SCAN, at the same k-point, on the structures that VASP relaxed: the perfect cell's and the defect's at a charge of +1, and also as the trapped electron distorts it. The elements' energies are our DFT code's too, as the chemical potentials are. The structures, the spins, the orbitals that decide which states count and the relaxation that follows a capture are VASP's. So are r²SCAN's own gap and band edges above. Our DFT code holds the 4f electrons of Nd in the core too, with an f projector that was set by agreement with VASP.", "It isn't known whether the defect can turn negative.", "At a charge of +1, it has 7 O at 2.03 to 2.35 Å, where Nd had 9 O at 2.33 to 2.68 Å (of which 2 O are now 3.21 Å away), and lies 0.3 Å off the site. At a charge of 0 the defect has the localised electron. 25% of its orbital is on one Ti, with 69% in all on seven more Ti, up to 7.4 Å away. The first Ti's 6 bonds to O, of 1.76 to 2.57 Å, lengthen by 0.02 Å.", "The following capture's numbers are only for information, and aren't settled, since the energy of one of its two charges isn't. At a charge of 0 the defect can capture a hole from the valence-band top, which frees 4.01 eV. The atoms then move, by 1.0 amu^½ Å in mass-weighted distance, and give 0.54 eV to phonons, so the emission peaks at 3.47 eV. Of that relaxation, 0.31 eV is the correction for the cell's size, mostly for the ions' polarisation beyond it. The motion and its forces are only those within the cell. By the forces that set off that motion, the phonons' mean energy is 75 meV, and so the Huang–Rhys factor is 7.2. That makes the band 0.47 eV wide at half its height in the cold, and 0.50 eV at 300 K. The two states' parabolas cross 5.6 eV up, which is the classical barrier to capture without light. Any error in HSE06's gap passes into these energies.", "Where Zr has a partly filled d or f shell, its levels are less sure, since r²SCAN misplaces such a shell. At a charge of −1 the extra electrons spread widely from each of the search's usual starting structures that settled in PBEsol, whose conduction band lies too low. So four distorted starting structures were relaxed again at a k-point where that band lies 0.55 eV higher. None gave a settled structure with those electrons localised in the gap. A DX centre isn't ruled out.", "At a charge of 0 the electron is loosely trapped. In our tests such ones came out up to 1.1 eV deeper than in HSE06, so that charge's energy and levels aren't settled.", "These numbers aren't settled, and are only for information. With the Fermi level at the valence-band top, the formation energy came out at 1.04 eV at a charge of 0. A localised carrier's energy is from an orbital of the distorted cell without it, and moves with its band edge from r²SCAN to HSE06. Counted from the valence-band top, the runs put the level (+1/0) at 4.01 eV.", "O₂ is taken as no richer than at 1000 K and 1 bar, and all else is at 0 K. With the Fermi level less than 2.97 eV above the valence-band top its energy is below zero, so it would form until it had pushed the Fermi level back."]}, "run_times": {"this_property": ["Our DFT code, r²SCAN single point (14 atoms, 50 k-points): 7 s on 4 vCPUs (AMD EPYC).", "Our DFT code, HSE06 single point with band energies (14 atoms, 36 k-points, bands at 1 k-point): 48 s on 16 vCPUs (AMD EPYC).", "Our DFT code, r²SCAN single point with band energies (14 atoms, 128 k-points, bands at 4 k-points): 8 s on 4 vCPUs (AMD EPYC).", "Our DFT code, r²SCAN DFPT Γ-point phonons, permittivity and Born charges with their ground state (14 atoms, 50 k-points, 144-point k-mesh for the field's response in a reduced basis, 288-point k-mesh for the sum of the electric susceptibility): 3.0 min on 16 vCPUs (AMD EPYC).", "pydefect, finite-size charge corrections, 18 runs: 3 to 6 s each on 4 vCPUs (AMD EPYC), summing to 67 s.", "Our DFT code, r²SCAN single point, 3 runs (112 atoms, 1 k-point): from 14 s to 41 s (charged cell) on 16 vCPUs (Intel Xeon), summing to 93 s.", "Our DFT code, r²SCAN single point with band energies (14 atoms, 128 k-points, bands at 18 k-points): 4 s on 16 vCPUs (Intel Xeon).", "Its runs, timed or not, include those on the perfect crystal, and any on an element, but not those behind its hull of competing phases."]}}